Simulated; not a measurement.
{"formula": "Ba2LaF8", "space_group": "Immm", "property": "Bader charges", "method": {"name": "r²SCAN, with Bader's analysis of the density", "program": "our DFT code", "known_error": "In our tests on over 100 crystals, our DFT code's and VASP's mean charges of an element differed by 0.01 e in the median, and by about 0.3 e at most, in perchlorates, where our DFT code's match a calculation with all the electrons."}, "notes": ["Sites are numbered by element in the order of the structure's list, and are given only where an element's atoms differ by 0.05 e or more.", "A Bader charge is not an oxidation state: in a salt it's usually smaller, and in an alloy it also counts how the atoms share the space.", "Our own script averages the atoms' charges, and gives any maximum of the density on a bond between two like atoms of a non-metal or metalloid to those atoms.", "Electrons between the atoms, as in an electride, count as an atom's unless the density has a maximum there.", "The remaining notes are on the crystal's structure and ground state.", "r²SCAN can give a metal moments that are too large, or that the real one lacks, and can choose the wrong order."], "caution": "The crystal's structure or ground state is in some doubt; see the notes after the results.", "structure": {"cell": {"a": 4.425, "b": 5.963, "c": 12.85}, "sites": [["Ba", "4i", 0, 0, 0.3222], ["La", "2a", 0, 0, 0], ["F", "4h", 0, 0.2744, 0.5], ["F", "4j", 0.5, 0, 0.1824], ["F", "8l", 0, 0.2586, 0.1396]], "relaxed_in": "r²SCAN", "starting_structure": "a calculated one from the Alexandria database"}, "values": {"mean_charges_e": {"Ba": 1.74, "La": 2.4, "F": -0.73}, "charges_of_unlike_sites_e": {"F1": -0.75, "F2": -0.59, "F3": -0.8}, "mean_basin_volumes_Å3": {"Ba": 22.0, "La": 17.6, "F": 13.4}}, "ground_state": {"method": "r²SCAN", "program": "our DFT code", "energy_above_hull_meV_per_atom": 59, "magnetic_order": "ferromagnetic", "kind_of_order_is_decided_in_this_method": false}, "notes_on_the_results": {"notes": ["The remaining notes are on the crystal's structure and ground state.", "The crystal's relaxation began in space group C2/m with 11 atoms in the primitive cell, and ended within 0.03 Å of the higher symmetry of space group Immm.", "The magnetic order is undecided, since the lowest states are too close to rank with confidence.", "The ground state's Fermi level lies about 0.2 eV below a gap of about 6.6 eV, with 1 hole between them for every 11 atoms. The crystal's carriers and moments are those of holes in its anions' p bands. A functional without exact exchange spreads such holes too far, and so can a hybrid on the same symmetric structure. A real crystal would probably trap them, on single anions or in bonds between two, and not be a magnetic metal."]}, "run_times": {"this_property": ["Our DFT code, r²SCAN single point with Bader charges (11 atoms, 576 k-points, spin-polarised): 31 s on 16 vCPUs (AMD EPYC)."]}}